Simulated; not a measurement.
{"formula": "ZrSbSe", "space_group": "Immm", "property": "band gap", "method": {"name": "HSE06, without phonons or spin–orbit coupling, but for the values that name the coupling", "program": "dft", "known_error": "In our tests HSE06 closed several narrow gaps, of up to 0.3 eV, and an optical one of 0.75 eV. A zero can also be false where the real crystal has a lower symmetry."}, "notes": ["The calculation keeps the crystal's symmetry, so it could miss a gap that needs orbitals or charges to order, or atoms to pair."], "values": {"band_gap_eV": 0.0, "band_gap_with_spin_orbit_eV": 0.0}, "structure": {"cell": {"a": 3.822, "b": 5.65, "c": 13.109}, "sites": [["Zr", "4i", 0, 0, 0.3596], ["Sb", "4g", 0, 0.2429, 0], ["Se", "4j", 0.5, 0, 0.2108]], "relaxed_in": "r²SCAN", "starting_structure": "a calculated one from the Alexandria database"}, "ground_state": {"method": "r²SCAN", "program": "dft", "energy_above_hull_meV_per_atom": 31, "band_gap_eV": 0.0, "band_gap_with_spin_orbit_eV": 0.0, "magnetic_order": "none"}, "notes_on_the_results": {"notes": ["The valence and conduction bands overlap, by at least 0.38 eV.", "When HSE06 is made self-consistent with spin–orbit coupling, any gap is still under 0.05 eV."]}, "run_times": {"this_property": ["HSE06 single point with band energies (6 atoms, 135 k-points, bands at 11 k-points): 2.5 min on 16 vCPUs (AMD EPYC).", "HSE06+SOC single point with band energies (6 atoms, 135 k-points, bands at 3 k-points): 8.6 min on 16 vCPUs (AMD EPYC).", "Together these used 2.9 vCPU-hours."]}}